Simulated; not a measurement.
{"formula": "LaMnOTe2", "space_group": "C2/m", "property": "lattice thermal conductivity", "of": {"temperature_K": 300}, "method": {"name": "the phonons' Boltzmann equation with three-phonon, four-phonon and isotope scattering but none by electrons or spins, and wave-like tunnelling between branches, on forces from r²SCAN", "program": "The DFT code, phono3py 4.13 and FourPhonon 1.3, with our own scripts for the force constants", "known_error": "In our test on six metals, against the lattice's part in published calculations that have the electrons' scattering, three came within 15% and three were about 2 to 4 times too high, and four carbides and nitrides that we checked for their high values were 4 to 9 times too high."}, "notes": ["The crystal is taken as perfectly ordered, and any mixing of its elements on one kind of site, as in a solid solution, would usually lower the conductivity, and greatly if their masses differ widely.", "The conductivity is a mean over directions, for the perfect lattice as it is at 0 K, whether or not that survives to this temperature.", "The force constants were fitted to the forces in 142 randomly displaced supercells, without the long-range forces of Born charges, which need a gap.", "The forces are those of the ferromagnetic state that was calculated, at 0 K. Heat that the spins carry is left out, and so is their scattering of phonons. That scattering would lower the lattice's part, above all where the spins are disordered.", "In r²SCAN the crystal has no gap, or one of under 0.1 eV. Heat that electrons carry, which is most of a good metal's, is left out, and so is their scattering of phonons. In our test, InAs, InSb and black phosphorus, whose calculated gaps are under 0.1 eV, came within 13% of their measured conductivities. Cu, TiC and θ-TaN came within 15% of the lattice's part in published calculations that have that scattering, but W was 4 times as high. Al was about 2 to 3.5 times as high as published even without it. TiN, HfN, TaC and NbC, which were checked for their high values, were 4 to 9 times as high as published lattice parts.", "The strongest bonds set the cubic forces' share, which says little of a loosely held atom.", "The carriers' medians are weighted by the heat that each mode carries, and that of the free path needn't be the product of the other two. These medians follow whichever modes still carry the heat, so more scattering can raise them.", "The carriers' speed along a direction is only its part that way, and the figures that name no direction are of the mean.", "Branches are counted from the lowest at each wavevector.", "The phonons' mesh has 910 wavevectors, and a listed mode's share of the heat is that of all its equivalent wavevectors together. The modes nearest Γ also stand for the longer waves that the mesh misses, so their shares, and those of the lowest frequencies, depend on the mesh.", "Tunnelling between branches is in the conductivity, and is left out of the shares of the heat and of the medians.", "An element's sites are numbered in the order in which the structure lists them.", "The heat capacity and the diffusivity too are the vibrations' alone.", "The supercells' electrons are smeared by 0.2 eV, which weakens any anomaly that comes from the Fermi surface.", "Wavevectors q are in the reciprocal axes of the conventional cell.", "The values leave out spin–orbit coupling.", "The remaining notes are on the crystal's structure and ground state.", "r²SCAN can give a metal moments that are too large, or that the real one lacks, and can choose the wrong order."], "caution": "Some of these results are doubtful; see the notes after them.", "values": {"conductivity_W_per_m_K": 2.0, "conductivity_by_axis_W_per_m_K": {"a": 1.5, "b": 3.5, "c": 1.2}, "principal_conductivities_W_per_m_K": [1.1, 1.6, 3.5], "isotopically_pure_conductivity_W_per_m_K": 2.1, "conductivity_in_100_nm_grains_W_per_m_K": 1.7, "conductivity_by_axis_within_one_100_nm_grain_W_per_m_K": {"a": 1.3, "b": 2.8, "c": 0.95}, "frequency_below_which_heat_is_carried_in_100_nm_grains_cm-1": {"50%": 55, "90%": 96}, "percent_of_heat_by_the_lowest_three_branches_in_100_nm_grains": 57, "lattice_thermal_diffusivity_mm2_per_s": 1.2, "isochoric_heat_capacity_MJ_per_m3_K": 1.66, "heat_carriers": {"median_free_path_nm": 16, "median_speed_km_per_s": 1.7, "median_lifetime_ps": 9.1, "percent_of_heat_capacity_that_carries_half_the_heat": 2.5}, "heat_carriers_along_the_best_direction": {"median_speed_km_per_s": 1.6, "median_lifetime_ps": 8.8, "percent_of_heat_capacity_that_carries_half_the_heat": 1.7}, "heat_carriers_along_the_worst_direction": {"median_speed_km_per_s": 1.1, "median_lifetime_ps": 10.0, "percent_of_heat_capacity_that_carries_half_the_heat": 0.97}, "frequency_below_which_heat_is_carried_cm-1": {"50%": 51, "90%": 90}, "percent_of_heat_by_frequency_cm-1": {"0 to 20": 12, "20 to 40": 24, "40 to 60": 28, "60 to 80": 20, "80 to 100": 9, "100 to 120": 2, "over 120": 5}, "percent_of_heat_by_branch": {"1": 17, "2": 26, "3": 20, "4": 8, "5": 6, "6": 4, "7 to 30": 18}, "modes_that_carry_the_most_heat": [{"branch": 3, "at": "q = (0, 1/13, 0)", "equivalent_wavevectors": 2, "frequency_cm-1": 26, "speed_km_per_s": 4.0, "lifetime_ps": 45, "percent_of_heat": 3.2}, {"branch": 3, "at": "q = (0, 1/13, 1/7)", "equivalent_wavevectors": 4, "frequency_cm-1": 32, "speed_km_per_s": 3.8, "lifetime_ps": 21, "percent_of_heat": 2.1}, {"branch": 2, "at": "q = (0, 1/13, 1/7)", "equivalent_wavevectors": 4, "frequency_cm-1": 18, "speed_km_per_s": 2.4, "lifetime_ps": 35, "percent_of_heat": 1.3}, {"branch": 2, "at": "q = (1/5, 0, 0)", "equivalent_wavevectors": 2, "frequency_cm-1": 14, "speed_km_per_s": 2.5, "lifetime_ps": 49, "percent_of_heat": 1.1}, {"branch": 3, "at": "q = (0, 0, 1/7)", "equivalent_wavevectors": 2, "frequency_cm-1": 18, "speed_km_per_s": 3.4, "lifetime_ps": 26, "percent_of_heat": 1.0}, {"branch": 2, "at": "q = (0, 1/13, 0)", "equivalent_wavevectors": 2, "frequency_cm-1": 16, "speed_km_per_s": 2.5, "lifetime_ps": 34, "percent_of_heat": 1.0}, {"branch": 2, "at": "q = (1/5, 1/13, 0)", "equivalent_wavevectors": 4, "frequency_cm-1": 17, "speed_km_per_s": 2.1, "lifetime_ps": 29, "percent_of_heat": 0.9}, {"branch": 3, "at": "q = (1/5, 1/13, 0)", "equivalent_wavevectors": 4, "frequency_cm-1": 33, "speed_km_per_s": 3.7, "lifetime_ps": 9.1, "percent_of_heat": 0.9}], "heat_capacity_weighted_anharmonic_linewidth_percent_of_frequency": 4.1, "cubic_forces_at_classical_thermal_displacements_percent_of_harmonic": 19, "four_phonon_percent_of_heat_carrying_phonons_scattering": 12, "tunnelling_percent_of_conductivity": 7}, "structure": {"cell": {"a": 12.344, "b": 4.124, "c": 9.196, "beta": 90.41}, "sites": [["La", "4i", 0.2253, 0, 0.333], ["Mn", "2a", 0, 0, 0], ["Mn", "2d", 0, 0.5, 0.5], ["O", "4i", 0.3259, 0, 0.5553], ["Te", "4i", 0.0472, 0, 0.7027], ["Te", "4i", 0.3547, 0, 0.9682]], "relaxed_in": "r²SCAN", "starting_structure": "a guess, made by putting other elements into another crystal's structure, and relaxing or resizing it with learned potentials"}, "ground_state": {"method": "r²SCAN", "program": "dft", "energy_above_hull_meV_per_atom": 61, "magnetic_order": "ferromagnetic"}, "notes_on_the_results": {"notes": ["The direction of the lowest principal value lies 20° from c.", "The conductivity would be 15% higher without four-phonon scattering, and 3% lower in the relaxation-time approximation.", "Our own correction for the longest sound waves, which phono3py's mesh samples poorly, gives 8% of the conductivity.", "The grains' walls are taken to scatter every phonon. The conductivity in grains includes 0.15 W/(m K) of tunnelling, which was calculated again with the walls' scattering added to the modes' widths. The values by axis within one grain include tunnelling.", "Tunnelling isn't calculated again for the mean values without four-phonon scattering and with one isotope of each element, but is held at 0.14 W/(m K).", "By the fitted force constants, the lowest optical mode at Γ is 51 cm⁻¹, moving the atoms mostly along a, with 68% of its kinetic energy on Te (56% on Te2 and 11% on Te1), 18% on La and 13% on Mn; and the lowest mode of the waves that double the cell, at q = (0, 0, 1/2), is 25 cm⁻¹, moving the atoms mostly along a, with 45% of its kinetic energy on La and 41% on Te (37% on Te1). Under 40 cm⁻¹ the fit can be off by tens of cm⁻¹, and can hide a weak instability. A mode can be low because its atoms are heavy, so these shares needn't show which atom is held most loosely.", "At 300 K its phonons are strongly damped. Heat then also shifts their frequencies, which is left out, and can change the value by a third or more.", "A separate calculation of its harmonic spectrum, by frozen waves, found no imaginary mode at its own wavevectors."]}, "run_times": {"this_property": ["Drawing of randomly displaced supercells: 1 s on 4 vCPUs (AMD EPYC).", "r²SCAN single point, 146 runs (spin-polarised): from 25 s (30 atoms, 24 k-points) to 3.5 min (50 atoms, 48 k-points) on 16 vCPUs (AMD EPYC), summing to 2.6 h.", "phono3py and FourPhonon, phonon Boltzmann transport with three-phonon scattering and randomly sampled four-phonon processes, after a fit of force constants to given forces (10 atoms, 910 three-phonon q-points): 4.4 min on 16 vCPUs (AMD EPYC).", "Together these used 42 vCPU-hours."]}}